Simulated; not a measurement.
{"formula": "Cs4KH3F2", "space_group": "Immm", "property": "orbital make-up of the electronic states", "method": {"name": "r²SCAN+rVV10, with Löwdin's projections of the states", "program": "our DFT code", "known_error": "In our tests on 61 crystals, our DFT code and VASP agreed within 0.05 eV on a centre and 1 point on a share nine times in ten, but another choice of orbitals often changes a share by 10 to 60% of itself, and typically moves a centre by 0.1 eV, or by 0.3 for an early metal's d and 0.7 for a metal's p."}, "notes": ["Our DFT code projects the states on free atoms' orbitals, made orthogonal by Löwdin's method, and our own script averages over energy, so counts and shares are approximate.", "A shell's centre is the mean energy of the middle 80% of its filled states, over all its element's atoms, and its marks are the means around their 10% and 90% points. Its count includes its share of the bonds, so a formally empty shell has one too.", "What a shell has below the lowest energy that is counted, as in the 2s bands of N, O and F, is left out, so its count can be short.", "Energies are from the valence-band top, and states are counted down to −12 eV, or −17 for Cs 5p and K 3p. A shell may have gaps between its marks, so its centre is a mean and needn't be a level. Weight in a distant band can pull a mark far out, and the centre too.", "The shares of the highest filled and the lowest empty state are means over any states that are degenerate with them. Those within 0.3 eV can differ, since a flatter band nearby can outweigh that state.", "The empty d shell of Cs isn't projected on, so the other atoms' shares take in part of that weight.", "These states are calculated without spin–orbit coupling, which would split Cs 5p.", "The remaining notes are on the crystal's structure and ground state.", "The gap in r²SCAN+rVV10 is typically 20 to 30% too narrow, by our tests."], "caution": "Some of these results are doubtful; see the notes after them.", "structure": {"cell": {"a": 4.181, "b": 5.964, "c": 21.352}, "sites": [["Cs", "4i", 0, 0, 0.1869], ["Cs", "4i", 0, 0, 0.4007], ["K", "2a", 0, 0, 0], ["H", "2d", 0.5, 0, 0.5], ["H", "4j", 0.5, 0, 0.2935], ["F", "4j", 0.5, 0, 0.0838]], "relaxed_in": "r²SCAN+rVV10", "starting_structure": "a calculated one, made by putting other elements into a structure from the Materials Project or the Crystallography Open Database and relaxing it with the learned potential PET-OMat"}, "values": {"filled_shells": {"Cs 5p": {"electrons_per_atom": 5.9, "centre_eV": -8.32, "lower_mark_eV": -8.9, "upper_mark_eV": -7.9}, "K 3p": {"electrons_per_atom": 6.0, "centre_eV": -13.4, "lower_mark_eV": -13.5, "upper_mark_eV": -13.3}, "H 1s": {"electrons_per_atom": 1.6, "centre_eV": -0.61, "lower_mark_eV": -1.6, "upper_mark_eV": -0.2}, "F 2p": {"electrons_per_atom": 5.8, "centre_eV": -3.43, "lower_mark_eV": -3.6, "upper_mark_eV": -3.2}}, "shares_within_0.3_eV_of_the_valence_band_top_percent": {"H 1s": 84, "the rest": 16}, "shares_within_0.3_eV_of_the_conduction_band_bottom_percent": {"F 2p": 1, "H 1s": 1, "the rest": 98}, "shares_of_the_highest_filled_state_percent": {"H 1s": 91, "the rest": 9}, "shares_of_the_lowest_empty_state_percent": {"F 2p": 1, "the rest": 98}}, "ground_state": {"method": "r²SCAN+rVV10", "program": "our DFT code", "energy_above_hull_meV_per_atom": 31, "magnetic_order": "none"}, "notes_on_the_results": {"notes": ["The highest energy at which Cs 5p holds most of the states is −7.80 eV, and the next band begins 4.10 eV above that. The highest energy at which K 3p holds most of the states is −13.25 eV, and the next band begins 4.15 eV above that.", "The rest of the states lies in shells that aren't named, such as most elements' outer s, or in no orbital, as between the atoms. At the conduction-band bottom it is so large that the named shells are a poor description. Most metals' empty p shells aren't projected on, so their neighbours' counts and shares take in part of that weight."]}, "run_times": {"this_property": ["Our DFT code, r²SCAN+rVV10 single point with density of states (10 atoms, 6×6×6 k-mesh, 14×14×14 k-mesh for the density of states): 54 s on 16 vCPUs (Intel Xeon)."]}}